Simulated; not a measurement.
{"formula": "LiBiPt2O4", "space_group": "P4/nmm", "property": "orbital make-up of the electronic states", "method": {"name": "r²SCAN, with Löwdin's projections of the states", "program": "our DFT code", "known_error": "In our tests on 61 crystals, our DFT code and VASP agreed within 0.05 eV on a centre and 1 point on a share nine times in ten, but another choice of orbitals often changes a share by 10 to 60% of itself, and typically moves a centre by 0.1 eV, or by 0.3 for an early metal's d and 0.7 for a metal's p."}, "notes": ["Our DFT code projects the states on free atoms' orbitals, made orthogonal by Löwdin's method, and our own script averages over energy, so counts and shares are approximate.", "A shell's centre is the mean energy of the middle 80% of its filled states, over all its element's atoms, and its marks are the means around their 10% and 90% points. Its count includes its share of the bonds, so a formally empty shell has one too.", "What a shell has below the lowest energy that is counted, as in the 2s bands of N, O and F, is left out, so its count can be short.", "Energies are from the valence-band top, and states are counted down to −12 eV, or −17 for Bi 6s. A shell may have gaps between its marks, so its centre is a mean and needn't be a level. Weight in a distant band can pull a mark far out, and the centre too.", "The shares of the highest filled and the lowest empty state are means over any states that are degenerate with them. Those within 0.3 eV can differ, since a flatter band nearby can outweigh that state.", "The rest of the states lies in shells that aren't named, such as most elements' outer s, or in no orbital, as between the atoms. Most metals' empty p shells aren't projected on, so their neighbours' counts and shares take in part of that weight.", "These states are calculated without spin–orbit coupling, which would split Bi 6p and Pt 5d."], "caution": "The crystal's structure or ground state is in some doubt; see the notes after the results.", "values": {"filled_shells": {"Bi 6s": {"electrons_per_atom": 1.8, "centre_eV": -10.19, "lower_mark_eV": -11.5, "upper_mark_eV": -2.8}, "Bi 6p": {"electrons_per_atom": 1.7, "centre_eV": -4.83, "lower_mark_eV": -7.3, "upper_mark_eV": -1.3}, "Pt 5d": {"electrons_per_atom": 8.3, "centre_eV": -3.15, "lower_mark_eV": -6.9, "upper_mark_eV": -1.2}, "O 2p": {"electrons_per_atom": 5.0, "centre_eV": -4.97, "lower_mark_eV": -7.5, "upper_mark_eV": -1.8}}, "shares_within_0.3_eV_of_the_valence_band_top_percent": {"Pt 5d": 49, "O 2p": 31, "Bi 6s": 8, "Bi 6p": 6, "the rest": 6}, "shares_within_0.3_eV_of_the_conduction_band_bottom_percent": {"Bi 6p": 33, "Pt 5d": 32, "O 2p": 14, "the rest": 20}, "shares_of_the_highest_filled_state_percent": {"Pt 5d": 50, "O 2p": 32, "Bi 6s": 8, "Bi 6p": 4, "the rest": 6}, "shares_of_the_lowest_empty_state_percent": {"Bi 6p": 36, "Pt 5d": 32, "O 2p": 12, "the rest": 21}}, "structure": {"origin_choice": 2, "cell": {"a": 6.912, "c": 4.355}, "sites": [["Li", "2a", 0.75, 0.25, 0], ["Bi", "2c", 0.25, 0.25, 0.0351], ["Pt", "4e", 0, 0, 0.5], ["O", "8i", 0.25, 0.523, 0.7407]], "relaxed_in": "r²SCAN", "starting_structure": "a calculated one from the Open Quantum Materials Database"}, "ground_state": {"method": "r²SCAN", "program": "our DFT code", "energy_above_hull_meV_per_atom": 0, "magnetic_order": "none"}, "notes_on_the_results": {"notes": ["The remaining notes are on the crystal's structure and ground state.", "In r²SCAN, a gap as narrow as this crystal's is often half the real one, or less."]}, "run_times": {"this_property": ["Our DFT code, r²SCAN single point with density of states (16 atoms, 175 k-points, 832-point k-mesh for the density of states): 28 s on 16 vCPUs (Intel Xeon)."]}}